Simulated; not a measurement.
{"formula": "HfZrTi", "space_group": "P6_3/mmc", "property": "relaxed structure and formation energy", "method": {"name": "r²SCAN", "program": "dft", "known_error": "On alloys and other crystals with few anions or none in our tests, it missed measured formation enthalpies by 0.05 eV per atom and volumes by 1.5% on average. Its competing phases and elements may have used one too. Put on one zero, their energies agreed within 0.13 meV per atom in nine of ten, but about one magnetic run in fifty ended in another state."}, "notes": ["A learned potential took the relaxation's first steps, and DFT finished it. No distortion of lower symmetry was looked for, except any that an order of spins or orbitals brings, so the crystal may be unstable against one.", "The values with spin–orbit coupling rest on a further run, with no atom moved and the spins started along c. All the others leave it out.", "The hull is built from a list of measured and predicted phases of these elements, in the same method. Most of those were relaxed by a learned potential and then loosely by DFT, which in a few left the potential's cell as it was.", "In our tests the cohesive energies of 22 transition metals missed by 0.4 eV per atom on average, and a compound carries its elements' errors in proportion.", "The states at the Fermi level are averaged over about 0.1 eV.", "The formation energy is relative to hcp Hf, ω-Zr (lower in r²SCAN than its usual form) and ω-Ti (lower in r²SCAN than its usual form).", "Our list of phases has no other structure of this formula, so none was compared."], "caution": "Some of these results are doubtful; see the notes after them.", "structure": {"cell": {"a": 4.867, "c": 6.096}, "sites": [["Hf", "2a", 0, 0, 0], ["Zr", "2c", "1/3", "2/3", 0.25], ["Ti", "2d", "1/3", "2/3", 0.75]], "relaxed_in": "r²SCAN", "before_relaxation": {"source": "a calculated one from the Open Quantum Materials Database", "space_group": "P6_3/mmc", "cell": {"a": 4.853, "c": 6.092}, "sites": [["Hf", "2a", 0, 0, 0], ["Zr", "2c", "1/3", "2/3", 0.25], ["Ti", "2d", "1/3", "2/3", 0.75]]}}, "values": {"formation_energy_eV_per_atom": -0.008, "energy_above_hull_meV_per_atom": 16, "cohesive_energy_eV_per_atom": 5.59, "band_gap_eV": 0.0, "states_at_fermi_level_per_eV_per_atom": 0.74, "unenhanced_sommerfeld_coefficient_mJ_per_K2_per_mol_of_atoms": 1.74, "density_g_per_cm3": 8.43, "volume_Å3_per_atom": 20.85, "magnetic_order": "antiferromagnetic", "kind_of_order_is_decided_in_this_method": false, "net_moment_μB_per_formula_unit": 0.0, "formation_energy_with_spin_orbit_eV_per_atom": -0.011, "band_gap_with_spin_orbit_eV": 0.0, "states_at_fermi_level_with_spin_orbit_per_eV_per_atom": 0.73, "dimensions_of_bonding": 3, "is_polar": false, "nearest_neighbours_Å": {"Zr–Ti": 2.81, "Hf–Hf": 3.05}, "neighbours": {"Hf": "2 Hf at 3.05 Å, 6 Zr at 3.20 Å and 6 Ti at 3.20 Å", "Zr": "5 Ti (3 at 2.81 and 2 at 3.05 Å) and 6 Hf at 3.20 Å", "Ti": "5 Zr (3 at 2.81 and 2 at 3.05 Å) and 6 Hf at 3.20 Å"}, "lowest_mixture_of_other_formulas": [{"formula": "HfTi2", "space_group": "P6/mmm", "share_of_atoms": 0.5, "formation_energy_eV_per_atom": -0.017, "structure_is_from": "OQMD"}, {"formula": "HfZr2", "space_group": "P6/mmm", "share_of_atoms": 0.5, "formation_energy_eV_per_atom": -0.03, "structure_is_from": "OQMD"}], "energy_above_that_mixture_meV_per_atom": 16}, "notes_on_the_results": {"notes": ["The relaxed crystal is itself among the listed phases, one from OQMD.", "The magnetic order is undecided, since the lowest states are too close to rank with confidence. Only some starts reach its moments, and DFT often gives such a metal moments that the real one lacks, so this one's may not be real."]}, "run_times": {"relaxation_and_ground_state": ["The learned potential PET-MAD, first guess at the structure, which DFT may not use (6 atoms): 11 s on 4 vCPUs (AMD EPYC).", "r²SCAN single point, 11 runs: from 7 s (6 atoms, 294 k-points, light settings) to 69 s (6 atoms, 800 k-points, spin-polarised) on 4 vCPUs (AMD EPYC), summing to 3.2 min.", "r²SCAN single point, 3 runs (12 atoms, 192 k-points, spin-polarised, light settings): 17 to 20 s each on 16 vCPUs (AMD EPYC), summing to 55 s.", "r²SCAN relaxation, 2 runs (6 atoms, 384 k-points, 5 steps): 13 to 14 s each on 4 vCPUs (AMD EPYC).", "r²SCAN relaxation (6 atoms, 800 k-points, spin-polarised, 5 steps): 42 s on 16 vCPUs (AMD EPYC).", "r²SCAN single point with band energies (6 atoms, 800 k-points, bands at 162 k-points, spin-polarised): 28 s on 16 vCPUs (AMD EPYC).", "r²SCAN single point with density of states (6 atoms, 180 k-points, 1,440-point k-mesh for the density of states, spin-polarised): 40 s on 4 vCPUs (AMD EPYC).", "r²SCAN+SOC single point with density of states (6 atoms, 180 k-points, 1,440-point k-mesh for the density of states): 76 s on 16 vCPUs (AMD EPYC).", "Together these used 72 vCPU-minutes."]}}